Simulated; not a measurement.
{"formula": "Mg3CdI8", "space_group": "R-3m", "property": "electric field gradients and quadrupole couplings", "method": {"name": "r²SCAN+rVV10", "program": "dft", "known_error": "In our tests on 74 crystals, 83 quadrupole couplings of various elements lay typically 10% from the measured ones, and within 25% four times in five, though small ones can be far off."}, "notes": ["The gradients are for atoms at rest. Vzz is the tensor's principal value of largest size. A coupling is the size of eQVzz/h, for the isotope's tabulated quadrupole moment Q (Stone, IAEA, INDC(NDS)-0833, 2021). A site's number counts its element's sites in the structure's order.", "Spin–orbit coupling is left out, which can move the gradients at and beside I. In our tests it moved some heavy elements' by next to nothing, and Bi's in Bi₂Se₃ by over half.", "The remaining notes are on the crystal's structure and ground state.", "The gap of a halide in r²SCAN+rVV10 is typically 25 to 35% too narrow, by our tests.", "With spin–orbit coupling a gap in r²SCAN+rVV10 is usually too narrow, so it needn't be nearer the real one than the gap without."], "caution": "Some of these results are doubtful; see the notes after them.", "structure": {"cell": {"a": 8.361, "c": 20.726}, "sites": [["Mg", "9d", 0.5, 0, 0.5], ["Cd", "3b", 0, 0, 0.5], ["I", "6c", 0, 0, 0.2471], ["I", "18h", 0.1637, 0.8363, 0.0853]], "relaxed_in": "r²SCAN+rVV10", "starting_structure": "a calculated one from the Alexandria database"}, "values": {"sites": {"Mg": {"Vzz_1e21_V_per_m2": -0.05, "asymmetry": 0.83, "isotope": "25Mg", "quadrupole_coupling_size_MHz": 0.242, "highest_NQR_line_MHz": 0.066}, "Cd": {"Vzz_1e21_V_per_m2": 0.102, "asymmetry": 0.0}, "I1": {"Vzz_1e21_V_per_m2": -5.42, "asymmetry": 0.0, "Vzz_axis": "along c", "isotope": "127I", "quadrupole_coupling_size_MHz": 90.2, "highest_NQR_line_MHz": 27.1}, "I2": {"Vzz_1e21_V_per_m2": -6.09, "asymmetry": 0.94, "Vzz_axis": "at 47° to its shortest bond (to Mg)", "isotope": "127I", "quadrupole_coupling_size_MHz": 101, "highest_NQR_line_MHz": 27.1}}}, "ground_state": {"method": "r²SCAN+rVV10", "program": "dft", "energy_above_hull_meV_per_atom": 3, "magnetic_order": "none"}, "notes_on_the_results": {"notes": ["By Löwdin's projections, I1's p orbital along the axis of Vzz holds 1.90 electrons, and the two across it 1.87 each on average; I2's p orbital along the axis of Vzz holds 1.89 electrons, and the two across it 1.86 each on average. These counts move charge from anions to cations, so they compare only between sites with like neighbours, and to about 0.03 electron. In our tests an imbalance of under 0.2 electron followed the gradient poorly.", "Where the asymmetry is near 1, Vzz's sign and axis say little."]}, "run_times": {"this_property": ["r²SCAN+rVV10 single point with electric field gradients (12 atoms, 98 k-points): 30 s on 4 vCPUs (Intel Xeon).", "r²SCAN+rVV10 single point (12 atoms, 98 k-points): 41 s on 4 vCPUs (Intel Xeon).", "Together these used 4.7 vCPU-minutes."]}}